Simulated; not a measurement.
{"title": "A matched pair for the selective deposition of Mo: MoCp₂H₂, with no inhibitor, on Mo(110) and on ZrO₂", "precursor": "MoCp₂H₂ [bis(cyclopentadienyl)dihydridomolybdenum]", "co-reactant": "H₂ [hydrogen]", "series": ["Selective deposition: each precursor, with no inhibitor, on two surfaces. The first is bare Mo(110), and the second is hydroxylated monoclinic ZrO₂(-111), with 4.5 bridging OH per nm²", "Selective deposition: MoCp₂H₂ [bis(cyclopentadienyl)dihydridomolybdenum], with no inhibitor, on two surfaces. The first is bare Mo(110), and the second is each member in turn"], "method": "Plane-wave PAW DFT, on periodic slabs. Learned potentials quenched any glass and proposed the poses and paths, and r²SCAN+rVV10 refined the lowest, so it gives the structures, bond lengths and charges. The other functionals' energies are single points on those structures, with hybrids only where the slab has a gap. A lower pose or path may exist, and only a few sorts of first reaction were searched.", "known_errors": "Such calculations failed our test of whether they predict a measured selectivity. A kinetic rule, which we fixed beforehand, turned their energies into a call of growth on one surface, on the other, or with no selectivity. It was right for 22 of 50 published cases (44%), where always saying “no selectivity” is right for 25. Of the 25 selective cases it got 6 and had 3 backwards, and it called 9 of the other 25 selective. Where all the functionals agreed it was right for 19 of 38. On 24 further cases it got 11, as does that same guess. This tests the slabs, the energies and that rule together, and says nothing of any one energy's accuracy. The simpler comparisons of rates that are given here weren't tested themselves, and neither they nor the methods' agreement should be read as a forecast of whether or where a film grows. Each surface is one small, ideal patch, which is taken to stay as it is. A rate is that of the most reactive site that was found, however scarce, so a face with few such sites can seem as reactive as one with many. Steps, grain boundaries, dirt, later reactions, the precursor's decomposition in the gas and the growth of nuclei are left out, so a ratio of first steps' rates isn't a film's selectivity. This method's transition states missed our check against measurements: r²SCAN+rVV10 put 18 of 19, mostly of small molecules on silicon and metals, lower against the gas than experiments do, and was off by 0.38 eV on average (76% of their mean size, or 3.7 decades in a rate at 250 °C), and rev-vdW-DF2 by 0.30 eV (59%). A second check judged r²SCAN+rVV10's mean errors by pass marks that we fixed beforehand. Its measurements are mostly of small molecules, and its desorptions mostly of weakly bound ones, near 200 K. The 55 free-energy barriers to desorption from metals were 22% off, mostly too high, which passes, but is no better than guessing one value for all (rev-vdW-DF2 was 30% off, mostly too low, and misses). Without Au and Ag r²SCAN+rVV10's error is 32%, which would miss. The 31 on bare oxides and graphite were 18% off, which passes (rev-vdW-DF2 was 29% off, and misses). The 20 prefactors of desorption were 1.5 decades off, mostly too high, which only just passes, but is no better than guessing one value for all. The 16 free-energy barriers to a first reaction on metals were 26% off, mostly too low, which misses (rev-vdW-DF2 was 26% off, mostly too low, and misses). The 14 free-energy barriers to a layer's decomposition on metals were 51% off, mostly too high, which misses, and is no better than guessing one value for all (rev-vdW-DF2 was 50% off, and misses). The worst was four times too high, in a perfect layer that left its fragments no free site, and 3 more layers gave no value. The 10 chances that a precursor reacts at a collision were 4.2 decades off, too high in 8, which misses, and is no better than guessing one value for all (rev-vdW-DF2 was 4.0 decades off, too high in 8, and misses). About half of those references are our estimates from the dose that saturates a face, whereas the calculation is for its best site. The 12 chances that H₂ or CH₄ reacts at a collision with a metal were 1.6 decades off, too high in 12, which passes (rev-vdW-DF2 was 1.0 decades off, too high in 10, and passes). The 43 full layers' densities were 27% off, which misses. On metals the outcome was right for 42 of 43 molecules that react on heating, and 18 of 27 that leave whole, which misses. Another 5 of its slowest cases hadn't ended. No rate was checked for a precursor of Mo, Ru or Hf, on a native oxide, or for any precursor on a layer.", "definitions": "Energies are electronic ones, in eV, with no zero-point term. A binding energy, a top and a reaction energy count from the surface and the molecule apart, and are negative where they lie lower. A reaction's top is its highest saddle, or what stands in for one, and its products may lie higher still. Its barrier is that top above the whole molecule's bound state, as it's given. No barrier was searched between that state and the gas or a path's start, so the desorption barrier is taken as the binding's size. A reaction's values are those of the site where its path was followed, and its product may lie lower at another. A table of the fastest reaction's rates takes each method's own fastest at each temperature. A star marks what is bound to the surface, and ·H a molecule or ligand that has taken up a hydrogen.", "rates": {"about": "Rates are by transition-state theory, from each named method's energies on r²SCAN+rVV10's structures, with a value for each temperature. The spread is the range of the methods' logarithms. rev-vdW-DF2 and optB88-vdW are close kin, so their agreement shows little. Gases are ideal, with their translation, rigid rotation, symmetry number and spin. Calculated vibrations are r²SCAN+rVV10's harmonic ones, of the whole molecule and of the surface's light atoms that it engages. A small imaginary one counts as real, and any under 50 cm⁻¹ is raised to that. Estimated vibrations come from a rule of ours, which turns a gas's rigid motions into soft vibrations and is fitted to calculated ones, so their prefactors are only typical ones. On 919 calculated states, most of them outside that fit, it misses the free energy's thermal part by 12% on average (about 13-fold in a rate at 280 °C), and by far more with bulky ligands, so it's shifted to match a like calculated state where there is one. Every site is taken to cover 0.2 nm², to match the calculated one, to ignore its neighbours and to trap each molecule that strikes it while it's empty. Desorption follows from that by detailed balance. “At once” marks a constant over kT/h, about 10¹³ s⁻¹, where this theory fails and no spread is given. A reaction's rate is how fast an unreacted site is converted for good, if that were its only reaction. A product can fall back until its by-product leaves, or until a further step uses it up, which is assumed to take a second. Only the time that a site spends unreacted is counted, so a rate can exceed that step's. An H atom that splits off an arriving molecule on a metal is assumed not to return. The rate includes the wait for a molecule, so it can't exceed the collisions, and methods that all reach that limit may still differ on the barrier. Tunnelling, other conformers and a weakly bound molecule's free gliding are left out, so the spread isn't the whole error. These are single steps on an ideal face, and not rates of growth.", "celsius": [150, 250, 350], "pressures_Pa": {"precursor": 10, "co-reactant": 100}}, "surfaces": {"Mo(110)": {"is": "bare Mo(110)", "work_function_eV": {"r²SCAN+rVV10": 4.74}}, "ZrO₂": {"is": "hydroxylated monoclinic ZrO₂(-111), with 4.5 bridging OH per nm²", "note": "Every OH bridges two Zr, whereas half of those on the like face of HfO₂ are terminal, so the two differ in their sites as well as their cation.", "slab's_band_edges_from_the_vacuum_eV": {"r²SCAN+rVV10": {"highest_filled": -6.52, "lowest_empty": -2.09}, "HSE06-D3(BJ)": {"highest_filled": -7.22, "lowest_empty": -1.67}}}}, "precursor_on_the_clean_surfaces": {"Mo(110)": {"cell": "1.12 nm², 64 atoms before the gas, 3×3 k-points and 510 eV", "doubts": ["Some of these results are doubtful; see the notes after them."], "whole_molecule": {"held_by": "4 bonds between its Mo and the face's Mo, 7 bonds between its C and the face's Mo and 2 bonds between its H and the face's Mo", "shortest_distances_Å": {"its Mo to the face's Mo": 2.64, "its C to the face's Mo": 2.18, "its H to the face's Mo": 1.93}, "its_most_stretched_bond": "Mo–C, by 85%", "bader_charge_of_the_bound_molecule_e": -1.65, "binding_energy_eV": {"r²SCAN+rVV10": -3.6, "rev-vdW-DF2": -3.22, "optB88-vdW": -3.04, "spread": "0.56 eV (16%)"}, "vibrations": "calculated", "desorption": {"log10_prefactor_per_second_at_250_C": 18.3, "log10_rate_constant_per_second": {"r²SCAN+rVV10": [-25.8, -17.3, -11.6], "rev-vdW-DF2": [-21.2, -13.6, -8.5], "optB88-vdW": [-19.2, -12.0, -7.1], "spread": [6.6, 5.3, 4.5]}}}, "fastest_reaction_by_r²SCAN+rVV10_at_250_C": {"equation": "MoCp₂H₂ → MoH(C₅H₅)₂* + H*", "doubts": ["Some of these results are doubtful; see the notes after them."], "sort": "scission of its Mo–H bond", "lengths_at_its_top_Å": {"Mo–H, parting": 1.85}, "bader_charge_of_the_gas's_atoms_at_its_end_e": -1.76, "top_eV": {"r²SCAN+rVV10": -3.27, "rev-vdW-DF2": -2.91, "optB88-vdW": -2.75, "spread": "0.52 eV (16%)"}, "reaction_energy_eV": {"r²SCAN+rVV10": -4.38, "rev-vdW-DF2": -3.92, "optB88-vdW": -3.73, "spread": "0.65 eV (15%)"}, "vibrations": "calculated", "log10_prefactor_per_second_at_250_C": 12.9, "notes_on_the_results": {"doubts": ["Another proposed path, which might be lower, came to nothing in DFT.", "Its saddle is very loose, or another motion's."]}}, "log10_rate_of_the_fastest_reaction_per_site_per_second": {"r²SCAN+rVV10": [4.2, 4.2, 4.1], "rev-vdW-DF2": [4.2, 4.2, 4.1], "optB88-vdW": [4.2, 4.2, 4.1], "spread": [0.0, 0.0, 0.0]}, "other_reactions": [{"equation": "MoCp₂H₂ → C₁₀H₁₁Mo* + H*, by C–H scission", "r²SCAN+rVV10": {"top_eV": -3.1, "reaction_energy_eV": -3.77}}], "notes_on_the_results": {"doubts": ["The bound molecule has a bond far longer than in the gas (Mo–C, by 85%), so it's only loosely called whole. Its binding, and the barriers that count from it, are those of a molecule that has already opened or partly come apart."]}}, "ZrO₂": {"cell": "1.33 nm², 126 atoms before the gas, 1×1 k-points and 540 eV", "doubts": ["Some of these results are doubtful; see the notes after them."], "whole_molecule": {"held_by": "no bond or hydrogen bond, going by distances", "shortest_distances_Å": {"its H to the face's Zr": 2.31}, "bader_charge_of_the_bound_molecule_e": 0.05, "binding_energy_eV": {"r²SCAN+rVV10": -1.02, "rev-vdW-DF2": -0.85, "optB88-vdW": -1.06, "HSE06-D3(BJ)": -1.21, "ωB97M-V": -1.12, "spread": "0.36 eV (35%)"}, "vibrations": "calculated", "desorption": {"log10_prefactor_per_second_at_250_C": 17.3, "log10_rate_constant_per_second": {"r²SCAN+rVV10": [6.5, 8.6, 9.9], "rev-vdW-DF2": [8.5, 10.2, 11.3], "optB88-vdW": [5.9, 8.1, 9.6], "HSE06-D3(BJ)": [4.1, 6.7, 8.4], "ωB97M-V": [5.2, 7.6, 9.1], "spread": [4.4, 3.5, 2.9]}}}, "fastest_reaction_by_r²SCAN+rVV10_at_250_C": {"equation": "O–H* + MoCp₂H₂ → O–MoH₂(C₅H₅)* + CpH", "sort": "exchange of its C₅H₅ with the face's O–H", "lengths_at_its_top_Å": {"O–H, parting": 1.32, "H–C, forming": 1.32, "Mo–O, forming": 2.1}, "top_eV": {"r²SCAN+rVV10": 0.55, "rev-vdW-DF2": 0.7, "optB88-vdW": 0.45, "HSE06-D3(BJ)": 0.36, "ωB97M-V": 0.95, "spread": "0.59 eV (107%)"}, "reaction_energy_with_the_by_product_in_the_gas_eV": {"r²SCAN+rVV10": 0.14, "rev-vdW-DF2": 0.16, "optB88-vdW": -0.04, "HSE06-D3(BJ)": -0.04, "ωB97M-V": 0.34, "spread": "0.38 eV (271%)"}, "desorption_barrier_of_the_by_product_eV": "The products lie under 0.1 eV higher apart than where the path ended, which may be a strained state.", "vibrations": "calculated", "log10_prefactor_per_second_at_250_C": 12.6}, "log10_rate_of_the_fastest_reaction_per_site_per_second": {"r²SCAN+rVV10": [-6.9, -5.7, -4.9], "rev-vdW-DF2": [-8.7, -7.2, -6.1], "optB88-vdW": [-5.7, -4.8, -4.1], "HSE06-D3(BJ)": [-5.0, -3.9, -3.4], "ωB97M-V": [-11.7, -9.6, -8.2], "spread": [6.7, 5.7, 4.8]}, "other_reactions": [{"equation": "O–H* + MoCp₂H₂ → O–MoH(C₅H₅)₂* + H₂", "r²SCAN+rVV10": {"top_eV": 1.01, "reaction_energy_with_the_by_product_in_the_gas_eV": -0.58}}, {"equation": "MoCp₂H₂ → MoH(C₅H₅)₂* + H*", "doubts": ["Some of these results are doubtful; see the notes after them."], "r²SCAN+rVV10": {"top_eV": 1.37, "reaction_energy_eV": -0.1}, "notes_on_the_results": {"doubts": ["Its reaction energy is that of a lower form of the product, to which no way was calculated."]}}], "notes_on_the_results": {"doubts": ["The face has rearranged under the bound molecule, in that 1 of its Zr–O bonds parted. The binding includes that, and no barrier to it was searched for."]}}}, "co_reactant_on_the_clean_surface": {"Mo(110)": {"cell": "1.12 nm², 64 atoms before the gas, 3×3 k-points and 510 eV", "whole_molecule": {"held_by": "2 bonds between its H and the face's Mo", "shortest_distances_Å": {"its H to the face's Mo": 1.88}, "its_most_stretched_bond": "H–H, by 17%", "bader_charge_of_the_bound_molecule_e": -0.17, "binding_energy_eV": {"r²SCAN+rVV10": -0.5, "rev-vdW-DF2": -0.4, "optB88-vdW": -0.35, "spread": "0.15 eV (30%)"}, "vibrations": "calculated", "desorption": {"log10_prefactor_per_second_at_250_C": 14.5, "log10_rate_constant_per_second": {"r²SCAN+rVV10": [9.2, 10.2, 10.9], "rev-vdW-DF2": [10.3, 11.1, 11.7], "optB88-vdW": [10.9, 11.6, 12.1], "spread": [1.7, 1.4, 1.2]}}}, "fastest_reaction_by_r²SCAN+rVV10_at_250_C": {"equation": "H₂ → H* + H*", "sort": "scission of its H–H bond", "lengths_at_its_top_Å": {"H–H, parting": 1.06}, "bader_charge_of_the_gas's_atoms_at_its_end_e": -0.98, "barrier_eV": {"r²SCAN+rVV10": 0.05, "rev-vdW-DF2": 0.07, "optB88-vdW": 0.08, "spread": "0.03 eV"}, "top_eV": {"r²SCAN+rVV10": -0.45, "rev-vdW-DF2": -0.34, "optB88-vdW": -0.27, "spread": "0.18 eV (40%)"}, "reaction_energy_eV": {"r²SCAN+rVV10": -1.62, "rev-vdW-DF2": -1.41, "optB88-vdW": -1.33, "spread": "0.29 eV (18%)"}, "vibrations": "calculated"}, "log10_rate_of_the_fastest_reaction_per_site_per_second": {"r²SCAN+rVV10": [6.3, 6.2, 6.2], "rev-vdW-DF2": [6.3, 6.2, 6.1], "optB88-vdW": [6.2, 6.2, 6.1], "spread": [0.1, 0.0, 0.1]}}}, "co_reactant_on_what_the_precursor_leaves_at_250_C": {"ZrO₂": {"the_fragment": "It's the product of O–H* + MoCp₂H₂ → O–MoH₂(C₅H₅)* + CpH. The fragment is taken as given. By r²SCAN+rVV10 at 250 °C and 10 Pa it forms at 10^-5.7 s⁻¹ for each site. An atom that is called the face's may be the fragment's.", "cell": "1.33 nm², 138 atoms before the gas, 1×1 k-points and 540 eV", "whole_molecule": {"held_by": "no bond or hydrogen bond, going by distances", "shortest_distances_Å": {"its H to the face's Zr": 2.74}, "bader_charge_of_the_bound_molecule_e": 0.0, "binding_energy_eV": {"r²SCAN+rVV10": -0.16, "rev-vdW-DF2": -0.12, "optB88-vdW": -0.15, "HSE06-D3(BJ)": -0.17, "ωB97M-V": -0.19, "spread": "0.07 eV (44%)"}, "vibrations": "calculated", "desorption": {"log10_rate_constant_per_second": {"r²SCAN+rVV10": [12.9, "at once", "at once"], "rev-vdW-DF2": ["at once", "at once", "at once"], "optB88-vdW": ["at once", "at once", "at once"], "HSE06-D3(BJ)": [12.8, 13.0, 13.1], "ωB97M-V": [12.6, 12.8, 12.9]}}}, "fastest_reaction_by_r²SCAN+rVV10_at_250_C": {"equation": "MoH₂(C₅H₅)* + H₂ → MoH₃(C₅H₅)* + H*, with that H on an atom that held the fragment", "doubts": ["Some of these results are doubtful; see the notes after them."], "sort": "scission of its H–H bond across the fragment's bond to the face", "lengths_at_its_top_Å": {"H–H, parting": 0.94, "H–O, forming": 1.35, "Mo–H, forming": 1.84}, "bader_charge_of_the_gas's_atoms_at_its_end_e": 0.16, "barrier_eV": {"r²SCAN+rVV10": 0.58, "rev-vdW-DF2": 0.7, "optB88-vdW": 0.75, "HSE06-D3(BJ)": 0.55, "ωB97M-V": 0.51, "spread": "0.24 eV (41%)"}, "top_eV": {"r²SCAN+rVV10": 0.42, "rev-vdW-DF2": 0.58, "optB88-vdW": 0.6, "HSE06-D3(BJ)": 0.38, "ωB97M-V": 0.32, "spread": "0.28 eV (67%)"}, "reaction_energy_eV": {"r²SCAN+rVV10": -0.66, "rev-vdW-DF2": -0.43, "optB88-vdW": -0.4, "HSE06-D3(BJ)": -0.86, "ωB97M-V": -0.93, "spread": "0.53 eV (80%)"}, "vibrations": "calculated", "log10_prefactor_per_second_at_250_C": 11.2, "notes_on_the_results": {"doubts": ["An approximate top stands in for its transition state, so its rate is rough. By r²SCAN+rVV10 at 250 °C its product mostly falls back, so its rate rests on the assumed further step, and would be higher if that is quicker.", "Its saddle is DFT's version of a proposed path's top, and wasn't joined to the reactants and the product, so a higher one may lie on the way."]}}, "log10_rate_of_the_fastest_reaction_per_site_per_second": {"r²SCAN+rVV10": [-3.4, -4.5, -5.3], "rev-vdW-DF2": [-6.0, -6.6, -5.2], "optB88-vdW": [-6.4, -7.0, -5.2], "HSE06-D3(BJ)": [-1.6, -2.6, -3.7], "ωB97M-V": [-0.9, -1.9, -3.1], "spread": [5.5, 5.1, 2.2]}, "other_reactions": [{"equation": "MoH₂(C₅H₅)* + H₂ → MoH₃* + CpH", "doubts": ["Some of these results are doubtful; see the notes after them."], "r²SCAN+rVV10": {"top_eV": 0.36, "reaction_energy_with_the_by_product_in_the_gas_eV": 1.74}, "notes_on_the_results": {"doubts": ["One of its bonds parts where no saddle was located, so its saddle is that of another stage."]}}]}}, "comparison": {"about": "These are calculated steps on ideal slabs, and no forecast of whether or where a film grows, even where the methods agree. A rule that we built on such steps called 22 of 50 published cases of selective deposition rightly (44%), where always saying “no selectivity” gets 25. What follows comes from the same states as the rates above. The precursor's uptake is how often an empty site gains it for at least a second. Where the bound molecule stays that long, every collision is assumed to count, less any that a calculated saddle before that state turns back. Otherwise it's the collisions times the chance of its likeliest reaction that leaves its central atom there. It has a range where a product can fall back or carry that atom off, or where the whole molecule, if it ignored its neighbours, would fill most sites but leaves within a second, as the further step that uses that state up takes a second or no time. Where r²SCAN+rVV10 has a by-product leave within that second, its calculated exit is the further step, and gives no range.", "log10_of_the_precursor's_uptake_on_Mo(110)_over_that_on_ZrO₂": {"r²SCAN+rVV10": [11.1, 9.9, 9.1], "rev-vdW-DF2": [12.9, 11.4, 10.3], "optB88-vdW": [9.9, 9.0, 8.3], "spread": [3.0, 2.4, 2.0]}, "at_250_C": "By r²SCAN+rVV10, on Mo(110) the precursor binds by 3.6 eV and stays, and is assumed to be taken up at every collision, which is an upper limit, as any barrier on its way in is left out. On Mo(110) its bound state already has a bond far longer than in the gas, and so is partly reacted. On ZrO₂ the precursor is taken up by reacting (O–H* + MoCp₂H₂ → O–MoH₂(C₅H₅)* + CpH), at about 10^-6 s⁻¹. Its calculated uptake is at least tenfold faster on Mo(110) by all 3 methods."}, "run_times": {"about": "Measured hours of all the calculations that this pair draws on, most of which other records share. A card is a GPU.", "programs": ["dft", "dft", "PET-MAD-S 1.6.0", "simple-dftd3 1.7"], "r²SCAN+rVV10": {"core_hours": 1099.71}, "rev-vdW-DF2": {"core_hours": 75.29}, "optB88-vdW": {"core_hours": 47.83}, "HSE06-D3(BJ)": {"core_hours": 87.48, "card_hours": 0.01}, "ωB97M-V": {"core_hours": 413.75, "card_hours": 0.02}, "searches, and other runs": {"core_hours": 328.31, "card_hours": 0.18}}}